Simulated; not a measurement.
{"formula": "C7H7IO2", "space_group": "P2_1", "property": "electric field gradients and quadrupole couplings", "method": {"name": "r²SCAN+rVV10", "program": "dft", "known_error": "In our tests on 74 crystals, 83 quadrupole couplings of various elements lay typically 10% from the measured ones, and within 25% four times in five, though small ones can be far off."}, "notes": ["The gradients are for atoms at rest. Vzz is the tensor's principal value of largest size. A coupling is the size of eQVzz/h, for the isotope's tabulated quadrupole moment Q (Stone, IAEA, INDC(NDS)-0833, 2021). A site's number counts its element's sites in the structure's order.", "Spin–orbit coupling is left out, which can move the gradients at and beside I. In our tests it moved some heavy elements' by next to nothing, and Bi's in Bi₂Se₃ by over half.", "Our tests had no ²H. Where water or a CH₃, NH₃ or NH₄ group turns, a measured coupling is an average, and can be far smaller.", "The remaining notes are on the crystal's structure and ground state.", "In a crystal of molecules, the gap in r²SCAN+rVV10 was typically 35 to 45% narrower than by G₀W₀ in our tests."], "structure": {"cell": {"a": 7.428, "b": 5.745, "c": 8.747, "beta": 102.15}, "sites": [["C", "2a", 0.0101, 0, 0.166], ["C", "2a", 0.0504, 0.9369, 0.6795], ["C", "2a", 0.1358, 0.3572, 0.3063], ["C", "2a", 0.1625, 0.1593, 0.233], ["C", "2a", 0.1768, 0.5524, 0.8013], ["C", "2a", 0.2066, 0.8136, 0.7854], ["C", "2a", 0.3326, 0.4403, 0.9186], ["H", "2a", 0.1704, 0.4728, 0.6858], ["H", "2a", 0.2176, 0.8925, 0.9013], ["H", "2a", 0.2983, 0.1035, 0.221], ["H", "2a", 0.3081, 0.2547, 0.9292], ["H", "2a", 0.3328, 0.8501, 0.7446], ["H", "2a", 0.3457, 0.5204, 0.0338], ["H", "2a", 0.4628, 0.4613, 0.8809], ["O", "2a", 0.0414, 0.8266, 0.095], ["O", "2a", 0.0728, 0.0953, 0.5934], ["I", "2a", 0.3532, 0.5757, 0.4095]], "relaxed_in": "r²SCAN+rVV10", "starting_structure": "a measured one from the Crystallography Open Database"}, "values": {"sites": {"C1": {"Vzz_1e21_V_per_m2": 4.91, "asymmetry": 0.23}, "C2": {"Vzz_1e21_V_per_m2": 4.81, "asymmetry": 0.2}, "C3": {"Vzz_1e21_V_per_m2": -3.49, "asymmetry": 0.02}, "C4": {"Vzz_1e21_V_per_m2": 3.12, "asymmetry": 0.3}, "C5": {"Vzz_1e21_V_per_m2": -0.79, "asymmetry": 0.61}, "C6": {"Vzz_1e21_V_per_m2": -0.9, "asymmetry": 0.51}, "C7": {"Vzz_1e21_V_per_m2": 0.8, "asymmetry": 0.39}, "H1": {"Vzz_1e21_V_per_m2": 2.56, "asymmetry": 0.01, "isotope": "2H", "quadrupole_coupling_size_MHz": 0.177, "highest_NQR_line_MHz": 0.133}, "H2": {"Vzz_1e21_V_per_m2": 2.64, "asymmetry": 0.02, "isotope": "2H", "quadrupole_coupling_size_MHz": 0.182, "highest_NQR_line_MHz": 0.138}, "H3": {"Vzz_1e21_V_per_m2": 2.86, "asymmetry": 0.05, "isotope": "2H", "quadrupole_coupling_size_MHz": 0.198, "highest_NQR_line_MHz": 0.151}, "H4": {"Vzz_1e21_V_per_m2": 2.88, "asymmetry": 0.03, "isotope": "2H", "quadrupole_coupling_size_MHz": 0.199, "highest_NQR_line_MHz": 0.151}, "H5": {"Vzz_1e21_V_per_m2": 2.73, "asymmetry": 0.04, "isotope": "2H", "quadrupole_coupling_size_MHz": 0.189, "highest_NQR_line_MHz": 0.143}, "H6": {"Vzz_1e21_V_per_m2": 2.76, "asymmetry": 0.03, "isotope": "2H", "quadrupole_coupling_size_MHz": 0.191, "highest_NQR_line_MHz": 0.144}, "H7": {"Vzz_1e21_V_per_m2": 2.84, "asymmetry": 0.03, "isotope": "2H", "quadrupole_coupling_size_MHz": 0.197, "highest_NQR_line_MHz": 0.149}, "O1": {"Vzz_1e21_V_per_m2": -17.8, "asymmetry": 0.26, "isotope": "17O", "quadrupole_coupling_size_MHz": 11.0, "highest_NQR_line_MHz": 3.25}, "O2": {"Vzz_1e21_V_per_m2": -17.9, "asymmetry": 0.32, "isotope": "17O", "quadrupole_coupling_size_MHz": 11.1, "highest_NQR_line_MHz": 3.26}, "I": {"Vzz_1e21_V_per_m2": 108, "asymmetry": 0.17, "Vzz_axis": "towards a neighbouring C", "isotope": "127I", "quadrupole_coupling_size_MHz": 1793, "highest_NQR_line_MHz": 535}}}, "ground_state": {"method": "r²SCAN+rVV10", "program": "dft", "energy_above_hull_meV_per_atom": 245, "magnetic_order": "none"}, "notes_on_the_results": {"notes": ["By Löwdin's projections, I's p orbital along the axis of Vzz holds 1.10 electrons, and the two across it 1.91 each on average. These counts move charge from anions to cations, so they compare only between sites with like neighbours, and to about 0.03 electron. In our tests such counts followed large changes of a gradient, but not always those of about 10%."]}, "run_times": {"this_property": ["r²SCAN+rVV10 single point with electric field gradients (34 atoms, 120 k-points): 28 s on 16 vCPUs (Intel Xeon).", "r²SCAN+rVV10 single point (34 atoms, 120 k-points): 44 s on 16 vCPUs (Intel Xeon).", "Together these used 19 vCPU-minutes."]}}